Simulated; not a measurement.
{"material": "amorphous AlTaO₄ on monolayer WS₂", "family": "amorphous insulators on monolayer channels", "design": {"channel": "WS2", "host": "Ta", "guest": "Al", "share": 0.5, "nitrogen": 0}, "what": "one periodic stack of amorphous AlTaO₄ and monolayer WS₂, with two interfaces", "formula": "Al20Ta20W12H8O84S24", "method": "A stack is periodic, with one perfect trigonal prismatic sheet of 12 formula units between the two faces of a film of the insulator. The film was melted and quenched alone by the learned potential PET-MAD, with every mass set to 25 u, and four hydrogens on each face, which extra anions balance (two H₂O in an oxide). Restraints kept it within 21 Å, the anions apart, and each hydrogen on an anion near its face. That potential, with D3's dispersion, laid the sheet on the film and set the stack's height. Then r²SCAN+rVV10 relaxed its atoms for up to about eight steps at Γ, and r²SCAN at one other k-point lined up the sheet and the film's middle by the potentials at their atoms. The insulator's edges are medians over 6 cells of the glass alone, which PET-MAD quenched and r²SCAN relaxed. They are from PBE0 with 1/ε∞ of exact exchange, in one snapshot of PET-MAD's zero-point and 300 K vibrations. The sheet is cut from the 2H crystal, as r²SCAN+rVV10 relaxes that. Its edges are the free sheet's in HSE06, each moved as spin–orbit coupling moves r²SCAN's. The code is our DFT code, but for the crystal, the spin–orbit shifts and the glass's ε∞, which are VASP's.", "check_against_measurements": {"summary": "This method failed its check, against 20 barriers for holes by photoemission on MoS₂ and WS₂ of one or more layers. A change of insulator was 1.31 eV off (root mean square), where 0.5 was allowed and predicting no change gives 1.28. The values were 1.0 eV off, and the worst, one each of TiO₂ and ZnO, 2.5 eV. Three changes of channel on silica were 0.95 eV off, against 0.57. Six conduction edges by internal photoemission were from 0.4 eV too low to 1.4 eV too high. These figures are from before hydrogen was tethered to the anions in the melt. The channel's gap, which the barrier for electrons subtracts, is unchecked, as are the density, the permittivity and the bonds.", "properties": {}}, "caveats": ["The barriers rest on the dipoles of the film's faces, which the potential and the assumed amount of hydrogen set, and the standard errors leave that out. The potential feels no long-range field, and nothing keeps a film unpolarised. So a stack's barriers are for the film's middle, between faces whose own can differ by 2 eV. An insulator that is grown on a sheet may meet it quite differently, and its screening of the sheet's gap isn't included.", "A stack has a gap if r²SCAN gives it over 0.3 eV at its one k-point. The others are averaged in, and the mean is unsound if they are the majority.", "By our own rule, a cell is partly crystallised if its cations' strongest Bragg peak is over half a perfect crystal's. Glassy ones have 0.15 to 0.4 of it, and some lie between.", "The hybrid's gaps of these glasses can miss those of real films by about 2 eV either way. Silica's is 9.9 eV against a measured 8.9 (Afanas'ev and Stesmans, 2000).", "The quick quench leaves defects in some films, such as molecules of water, or silicon with under four anions."], "against_photoemission": "This very pair wasn't compared. In the check's Al₂O₃ on monolayer WS₂, the barrier for holes is 0.32 eV above one group's measured value. This design may miss by another amount.", "this_stack": {"electron_barrier_ev": 1.081, "hole_barrier_ev": 3.191, "r2scan_gap_at_one_k_point_ev": 2.381}, "mean_of_all_stacks": {"electron_barrier_ev": 1.162, "hole_barrier_ev": 3.11, "percent_with_a_gap": 100.0}, "partly_crystallised": false, "strongest_bragg_peak_of_the_cations": 0.219, "closest_pair_across_without_hydrogen": {"atoms": "S–O", "angstrom": 3.0}, "hydrogens_on_no_anion": 0, "oxygens_with_two_or_more_hydrogens": 1, "quench_ps": 13.8, "structure_from_learned_potential": {"lattice_angstrom": [[10.97, 0.0, 0.0], [-5.485, 9.5, 0.0], [0.0, 0.0, 28.146]], "sites_fractional": [["W", 0.185, 0.6586, 0.0592], ["S", 0.8515, 0.3248, 0.0034], ["S", 0.8513, 0.324, 0.1144], ["W", 0.3518, 0.9924, 0.0589], ["S", 0.0186, 0.6589, 0.0038], ["S", 0.0184, 0.6579, 0.1149], ["W", 0.1849, 0.1588, 0.0587], ["S", 0.8538, 0.8246, 0.0045], ["S", 0.8512, 0.8257, 0.1148], ["W", 0.3517, 0.4919, 0.0589], ["S", 0.0177, 0.1582, 0.0031], ["S", 0.0181, 0.1585, 0.1141], ["W", 0.5181, 0.8247, 0.059], ["S", 0.1852, 0.4923, 0.0035], ["S", 0.1848, 0.4915, 0.1144], ["W", 0.5184, 0.3255, 0.0584], ["S", 0.1845, 0.9912, 0.0036], ["S", 0.1861, 0.9935, 0.1146], ["W", 0.6854, 0.6582, 0.0591], ["S", 0.3514, 0.3256, 0.003], ["S", 0.3519, 0.3253, 0.1141], ["W", 0.8524, 0.9916, 0.0586], ["S", 0.5191, 0.6589, 0.0036], ["S", 0.5187, 0.6589, 0.1144], ["W", 0.6846, 0.1585, 0.0589], ["S", 0.352, 0.8254, 0.0036], ["S", 0.3528, 0.8267, 0.1145], ["W", 0.8518, 0.4918, 0.0591], ["S", 0.5183, 0.158, 0.0031], ["S", 0.5183, 0.1597, 0.1138], ["W", 0.0191, 0.825, 0.0597], ["S", 0.6861, 0.4928, 0.0032], ["S", 0.6844, 0.4914, 0.1143], ["W", 0.0185, 0.325, 0.0588], ["S", 0.6841, 0.9913, 0.0039], ["S", 0.6859, 0.9918, 0.1138], ["Ta", 0.9583, 0.1045, 0.4525], ["O", 0.5931, 0.0341, 0.8382], ["Al", 0.7318, 0.3005, 0.3372], ["O", 0.3284, 0.4631, 0.6374], ["O", 0.4914, 0.776, 0.8696], ["O", 0.5292, 0.6907, 0.7734], ["O", 0.3612, 0.0459, 0.7749], ["O", 0.4564, 0.1256, 0.6805], ["O", 0.0897, 0.1166, 0.5001], ["O", 0.6547, 0.4234, 0.6995], ["Ta", 0.2933, 0.6737, 0.511], ["Ta", 0.1929, 0.8471, 0.7807], ["Al", 0.2288, 0.5652, 0.3201], ["O", 0.1517, 0.3886, 0.299], ["Ta", 0.7014, 0.28, 0.686], ["O", 0.2866, 0.46, 0.8441], ["Ta", 0.4327, 0.8993, 0.42], ["Al", 0.0781, 0.0126, 0.3135], ["Ta", 0.4248, 0.1167, 0.6124], ["Ta", 0.2424, 0.3733, 0.6967], ["O", 0.7531, 0.3757, 0.4067], ["Al", 0.319, 0.1065, 0.7208], ["Al", 0.5231, 0.8369, 0.3145], ["O", 0.6264, 0.2305, 0.6102], ["O", 0.74, 0.6342, 0.4015], ["O", 0.7248, 0.3156, 0.5094], ["O", 0.326, 0.0744, 0.5421], ["O", 0.3615, 0.2406, 0.6186], ["Ta", 0.5395, 0.023, 0.7752], ["O", 0.6913, 0.9332, 0.2901], ["Ta", 0.5117, 0.6699, 0.6256], ["Al", 0.9655, 0.8549, 0.731], ["Al", 0.0996, 0.5809, 0.4144], ["Al", 0.1963, 0.9029, 0.5616], ["O", 0.6099, 0.4754, 0.4748], ["O", 0.9969, 0.1201, 0.3111], ["O", 0.2863, 0.1162, 0.4424], ["O", 0.6388, 0.9477, 0.7451], ["O", 0.5976, 0.0686, 0.2027], ["O", 0.165, 0.9472, 0.2736], ["Ta", 0.6306, 0.8901, 0.5343], ["O", 0.6303, 0.6367, 0.6599], ["O", 0.117, 0.6724, 0.7466], ["Ta", 0.2576, 0.8682, 0.3051], ["Al", 0.6394, 0.4444, 0.4164], ["O", 0.1213, 0.5533, 0.6505], ["Al", 0.8211, 0.3386, 0.4594], ["O", 0.6611, 0.8253, 0.5931], ["Al", 0.0498, 0.2878, 0.3526], ["Al", 0.7291, 0.856, 0.7603], ["O", 0.8616, 0.2024, 0.4568], ["O", 0.8336, 0.0022, 0.525], ["O", 0.8104, 0.1188, 0.9014], ["O", 0.3097, 0.2621, 0.7218], ["O", 0.1371, 0.2396, 0.5843], ["O", 0.9438, 0.8348, 0.328], ["O", 0.1657, 0.526, 0.5501], ["O", 0.8597, 0.4349, 0.6434], ["O", 0.0727, 0.2073, 0.4032], ["Al", 0.7298, 0.603, 0.7007], ["Al", 0.4071, 0.7058, 0.734], ["O", 0.0273, 0.6717, 0.3858], ["O", 0.9432, 0.5692, 0.5618], ["Al", 0.787, 0.7529, 0.4555], ["O", 0.3739, 0.8295, 0.7613], ["Ta", 0.4707, 0.6167, 0.8369], ["O", 0.43, 0.9095, 0.2821], ["Ta", 0.8775, 0.658, 0.3542], ["O", 0.2573, 0.7122, 0.4406], ["O", 0.8923, 0.974, 0.7256], ["Al", 0.9865, 0.6412, 0.5049], ["Ta", 0.8236, 0.1213, 0.2844], ["Ta", 0.3903, 0.161, 0.3845], ["O", 0.1728, 0.7668, 0.5214], ["O", 0.3524, 0.5547, 0.4791], ["O", 0.2283, 0.8172, 0.8441], ["O", 0.7722, 0.7256, 0.746], ["O", 0.2352, 0.1135, 0.3452], ["O", 0.5919, 0.5806, 0.8638], ["O", 0.7938, 0.4894, 0.3214], ["O", 0.4934, 0.5283, 0.5726], ["O", 0.3029, 0.9118, 0.3707], ["O", 0.9082, 0.1578, 0.2231], ["O", 0.6433, 0.7269, 0.4946], ["Ta", 0.4944, 0.5254, 0.5052], ["Ta", 0.0023, 0.4637, 0.5944], ["O", 0.7293, 0.2217, 0.2784], ["O", 0.7261, 0.839, 0.9189], ["O", 0.6138, 0.0405, 0.5527], ["O", 0.4968, 0.0829, 0.4306], ["O", 0.5477, 0.8885, 0.3756], ["O", 0.771, 0.1548, 0.6768], ["O", 0.131, 0.4794, 0.3738], ["Al", 0.8921, 0.0965, 0.684], ["O", 0.4731, 0.356, 0.3931], ["O", 0.4276, 0.735, 0.5607], ["O", 0.8956, 0.2767, 0.5759], ["O", 0.8791, 0.401, 0.7289], ["O", 0.3531, 0.329, 0.5223], ["O", 0.0244, 0.84, 0.7902], ["Ta", 0.9924, 0.0586, 0.5717], ["O", 0.8715, 0.2459, 0.3454], ["O", 0.8493, 0.921, 0.431], ["O", 0.9891, 0.5098, 0.4652], ["Ta", 0.6883, 0.9412, 0.8722], ["O", 0.2786, 0.5229, 0.7352], ["O", 0.0526, 0.9275, 0.5722], ["O", 0.2974, 0.9211, 0.6122], ["O", 0.159, 0.6732, 0.3007], ["Al", 0.3215, 0.3518, 0.586], ["O", 0.45, 0.7396, 0.6737], ["O", 0.4063, 0.6603, 0.316], ["O", 0.91, 0.7279, 0.4824], ["O", 0.0542, 0.258, 0.6913], ["O", 0.6358, 0.2006, 0.7497], ["O", 0.4863, 0.853, 0.4819], ["O", 0.7684, 0.9109, 0.8211], ["O", 0.9206, 0.6876, 0.6905], ["O", 0.5475, 0.1939, 0.3455], ["O", 0.1559, 0.9495, 0.7162], ["Al", 0.7205, 0.2239, 0.5585], ["Al", 0.2715, 0.1567, 0.4991], ["Ta", 0.9965, 0.5615, 0.6971], ["O", 0.9062, 0.0277, 0.6292], ["H", 0.1672, 0.3467, 0.2715], ["H", 0.8542, 0.1661, 0.1974], ["H", 0.5264, 0.9844, 0.2181], ["H", 0.6226, 0.1392, 0.2277], ["H", 0.8078, 0.2041, 0.8966], ["H", 0.698, 0.7414, 0.9126], ["H", 0.2536, 0.3696, 0.8585], ["H", 0.3068, 0.8098, 0.856]]}, "structure_after_r2scan": {"lattice_angstrom": [[10.97, 0.0, 0.0], [-5.485, 9.5, 0.0], [0.0, 0.0, 28.146]], "sites_fractional": [["W", 0.1874, 0.6269, 0.0615], ["S", 0.8538, 0.294, 0.0059], ["S", 0.853, 0.293, 0.1172], ["W", 0.3539, 0.9604, 0.0612], ["S", 0.021, 0.6269, 0.0058], ["S", 0.021, 0.6269, 0.1175], ["W", 0.1876, 0.1271, 0.061], ["S", 0.8554, 0.7932, 0.0058], ["S", 0.8542, 0.794, 0.1171], ["W", 0.3541, 0.4603, 0.0613], ["S", 0.0206, 0.1272, 0.0052], ["S", 0.0214, 0.1266, 0.1168], ["W", 0.5205, 0.7931, 0.0613], ["S", 0.1873, 0.4604, 0.0056], ["S", 0.1871, 0.4597, 0.1173], ["W", 0.5208, 0.2939, 0.0611], ["S", 0.1872, 0.9598, 0.0055], ["S", 0.1879, 0.9611, 0.117], ["W", 0.6877, 0.6271, 0.0613], ["S", 0.3543, 0.2941, 0.0053], ["S", 0.3539, 0.2935, 0.1169], ["W", 0.8544, 0.9601, 0.0609], ["S", 0.5209, 0.6268, 0.0054], ["S", 0.5208, 0.6266, 0.1171], ["W", 0.6867, 0.1267, 0.0615], ["S", 0.3539, 0.7933, 0.0055], ["S", 0.3543, 0.7942, 0.1172], ["W", 0.8542, 0.4607, 0.0616], ["S", 0.5208, 0.127, 0.0054], ["S", 0.52, 0.1272, 0.1168], ["W", 0.0212, 0.7935, 0.0616], ["S", 0.6881, 0.4608, 0.0055], ["S", 0.6871, 0.4603, 0.1171], ["W", 0.0206, 0.2933, 0.0614], ["S", 0.6864, 0.9604, 0.0059], ["S", 0.6878, 0.9592, 0.1166], ["Ta", 0.9625, 0.1175, 0.4498], ["O", 0.5877, 0.0316, 0.8358], ["Al", 0.7336, 0.3128, 0.3374], ["O", 0.3257, 0.4696, 0.6359], ["O", 0.4956, 0.7827, 0.8722], ["O", 0.5241, 0.6995, 0.7741], ["O", 0.3577, 0.0526, 0.7751], ["O", 0.4483, 0.1255, 0.6802], ["O", 0.0893, 0.1272, 0.4986], ["O", 0.6531, 0.4286, 0.6992], ["Ta", 0.2916, 0.6793, 0.5102], ["Ta", 0.1895, 0.8534, 0.781], ["Al", 0.2104, 0.5846, 0.316], ["O", 0.1288, 0.4055, 0.2944], ["Ta", 0.7042, 0.288, 0.6863], ["O", 0.2881, 0.4705, 0.8489], ["Ta", 0.4293, 0.9033, 0.4197], ["Al", 0.0709, 0.0232, 0.3073], ["Ta", 0.4248, 0.1225, 0.6125], ["Ta", 0.2396, 0.3782, 0.695], ["O", 0.7508, 0.3823, 0.4067], ["Al", 0.3147, 0.1106, 0.721], ["Al", 0.5111, 0.8553, 0.3129], ["O", 0.6268, 0.2386, 0.6106], ["O", 0.7393, 0.6444, 0.4011], ["O", 0.7246, 0.3226, 0.5098], ["O", 0.3256, 0.0827, 0.5403], ["O", 0.3647, 0.2495, 0.6173], ["Ta", 0.5363, 0.0268, 0.7737], ["O", 0.6838, 0.9527, 0.291], ["Ta", 0.5111, 0.6753, 0.6248], ["Al", 0.9604, 0.8596, 0.7314], ["Al", 0.0949, 0.5908, 0.4141], ["Al", 0.1968, 0.9119, 0.5598], ["O", 0.6008, 0.4769, 0.4719], ["O", 0.9971, 0.1352, 0.3096], ["O", 0.2842, 0.1296, 0.4401], ["O", 0.6354, 0.9526, 0.7428], ["O", 0.6704, 0.0812, 0.2115], ["O", 0.151, 0.96, 0.2642], ["Ta", 0.6289, 0.897, 0.5344], ["O", 0.6298, 0.6411, 0.6588], ["O", 0.1113, 0.6744, 0.7486], ["Ta", 0.2484, 0.9019, 0.3047], ["Al", 0.6372, 0.4527, 0.4135], ["O", 0.1218, 0.5638, 0.6506], ["Al", 0.8192, 0.3465, 0.4593], ["O", 0.6602, 0.8344, 0.5932], ["Al", 0.0448, 0.2991, 0.3494], ["Al", 0.7239, 0.8617, 0.7605], ["O", 0.8649, 0.2138, 0.456], ["O", 0.8313, 0.0087, 0.5244], ["O", 0.7991, 0.125, 0.9024], ["O", 0.3066, 0.2668, 0.7201], ["O", 0.137, 0.2455, 0.5837], ["O", 0.9447, 0.8475, 0.326], ["O", 0.164, 0.5321, 0.5497], ["O", 0.86, 0.4441, 0.6435], ["O", 0.0756, 0.2208, 0.4001], ["Al", 0.7275, 0.608, 0.7005], ["Al", 0.4027, 0.7101, 0.7334], ["O", 0.0216, 0.6866, 0.3901], ["O", 0.9431, 0.5778, 0.5624], ["Al", 0.7874, 0.7636, 0.4548], ["O", 0.3682, 0.837, 0.7577], ["Ta", 0.4715, 0.6237, 0.838], ["O", 0.4191, 0.9347, 0.2824], ["Ta", 0.8796, 0.6722, 0.3536], ["O", 0.2556, 0.7159, 0.4405], ["O", 0.8902, 0.9802, 0.7254], ["Al", 0.9838, 0.6482, 0.5051], ["Ta", 0.819, 0.1402, 0.2803], ["Ta", 0.394, 0.1584, 0.3843], ["O", 0.1713, 0.7731, 0.5205], ["O", 0.3505, 0.56, 0.4784], ["O", 0.2289, 0.8254, 0.8438], ["O", 0.7665, 0.7311, 0.7454], ["O", 0.2356, 0.0821, 0.3393], ["O", 0.5991, 0.5907, 0.8606], ["O", 0.7913, 0.5006, 0.3233], ["O", 0.495, 0.5343, 0.5721], ["O", 0.3041, 0.9162, 0.373], ["O", 0.9427, 0.1963, 0.2259], ["O", 0.6422, 0.7348, 0.4936], ["Ta", 0.4936, 0.5326, 0.5043], ["Ta", 0.0029, 0.4724, 0.5944], ["O", 0.7365, 0.2529, 0.2765], ["O", 0.7418, 0.8469, 0.9162], ["O", 0.6122, 0.0478, 0.5531], ["O", 0.4939, 0.0892, 0.4317], ["O", 0.5428, 0.8906, 0.3754], ["O", 0.7686, 0.1593, 0.6756], ["O", 0.122, 0.4923, 0.3711], ["Al", 0.8898, 0.1013, 0.6832], ["O", 0.4728, 0.3553, 0.3884], ["O", 0.4273, 0.7383, 0.5599], ["O", 0.8958, 0.2844, 0.5762], ["O", 0.8795, 0.4049, 0.7283], ["O", 0.3504, 0.337, 0.5215], ["O", 0.0191, 0.8425, 0.7901], ["Ta", 0.9911, 0.0658, 0.5707], ["O", 0.8636, 0.2494, 0.3441], ["O", 0.8531, 0.9319, 0.43], ["O", 0.9868, 0.5177, 0.4655], ["Ta", 0.6896, 0.9465, 0.8733], ["O", 0.2761, 0.5263, 0.7344], ["O", 0.0524, 0.9359, 0.5706], ["O", 0.2968, 0.9269, 0.6102], ["O", 0.1463, 0.7038, 0.3033], ["Al", 0.3219, 0.3591, 0.585], ["O", 0.4477, 0.742, 0.6732], ["O", 0.3887, 0.679, 0.31], ["O", 0.9042, 0.7337, 0.484], ["O", 0.0513, 0.2642, 0.6896], ["O", 0.6348, 0.2063, 0.749], ["O", 0.4821, 0.8586, 0.483], ["O", 0.7683, 0.9213, 0.8205], ["O", 0.9182, 0.6931, 0.691], ["O", 0.5516, 0.1935, 0.3463], ["O", 0.1516, 0.9534, 0.7167], ["Al", 0.7207, 0.2312, 0.5589], ["Al", 0.2711, 0.1658, 0.4978], ["Ta", 0.9966, 0.569, 0.6976], ["O", 0.9058, 0.0333, 0.6285], ["H", 0.1189, 0.3592, 0.2645], ["H", 0.8968, 0.1868, 0.1957], ["H", 0.5825, 0.9931, 0.2168], ["H", 0.6549, 0.1584, 0.2215], ["H", 0.7936, 0.2096, 0.901], ["H", 0.7234, 0.7528, 0.9083], ["H", 0.2523, 0.3884, 0.8687], ["H", 0.3091, 0.8296, 0.8596]]}, "definitions": "The barrier for holes is the channel's valence edge less the insulator's, and that for electrons is the insulator's conduction edge less the channel's. By our own rule, the glass's valence edge passes over one filled level for every 20 anions, which in oxides usually puts it 0.2 to 0.7 eV under the highest, and with nitrogen can put it further. Its conduction edge passes over up to as many empty levels that are spread over fewer than ten atoms.", "run_times": ["r²SCAN and HSE06 on the channel in our DFT code, 2 runs (3 to 12 atoms): 22 to 28 s each on 16 vCPUs (AMD EPYC, Intel Xeon).", "melt, quench and vibrations of the glass with PET-MAD, 6 runs (108 atoms): 1,697 to 1,790 s each on 4 vCPUs (AMD EPYC).", "r²SCAN relaxation of the glass in our DFT code, 6 runs (108 atoms): 125 to 575 s each on 16 vCPUs (AMD EPYC).", "levels of the glass in our DFT code, once with HSE06 and twice with dielectric-dependent PBE0, 6 runs (108 atoms): 189 to 618 s each on 16 vCPUs (AMD EPYC, Intel Xeon).", "melt and quench of the film with PET-MAD, 16 runs (132 atoms): 754 to 1,590 s each on 4 vCPUs (Intel Xeon).", "relaxation of the sheet on the film with PET-MAD and D3, 16 runs (168 atoms): 321 to 772 s each on 4 vCPUs (AMD EPYC).", "r²SCAN+rVV10 relaxation of the stack in our DFT code, 16 runs (168 atoms): 78 to 304 s each on 16 vCPUs (AMD EPYC, Intel Xeon)."]}